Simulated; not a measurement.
{"formula": "BaBi3Fe3TiO12", "space_group": "R3", "property": "lattice thermal conductivity", "of": {"temperature_K": 600}, "method": {"name": "the phonons' Boltzmann equation with three-phonon, four-phonon and isotope scattering but none by spins, and wave-like tunnelling between branches, on forces from r²SCAN+U", "program": "The DFT code, phono3py 4.13 and FourPhonon 1.3, with our own scripts for the force constants", "known_error": "In our tests near 300 K, some in PBEsol, crystals that were too anharmonic for this method or had imaginary modes came out at 0.3 to 4 times the measured value."}, "notes": ["The crystal is taken as perfectly ordered, and any mixing of its elements on one kind of site, as in a solid solution, would usually lower the conductivity, and greatly if their masses differ widely.", "The forces are those of the antiferromagnetic state that was calculated, at 0 K. Heat that the spins carry is left out, and so is their scattering of phonons. That scattering would lower the lattice's part, above all where the spins are disordered. In our test at 300 K, MnF₂, MnO and MnTe, and NiO and Fe₂O₃ with a U, came out at 0.7 to 1.4 times their measured conductivities, but Cr₂O₃ at 3.4 times.", "An element's sites are numbered in the order in which the structure lists them.", "Wavevectors q are in the reciprocal axes of the conventional cell.", "The vibrations are calculated without spin–orbit coupling, which can shift them with such heavy atoms.", "The remaining notes are on the crystal's structure and ground state.", "In our tests on oxides, the gap in r²SCAN with a U missed measured ones by 0.5 eV on average, and was about as often too wide as too narrow.", "r²SCAN+U can choose the wrong magnetic order, or give one to a crystal that really has none."], "caution": "Some of these results are doubtful; see the notes after them.", "structure": {"cell": {"a": 5.623, "c": 27.9}, "sites": [["Ba", "3a", 0, 0, 0.0004], ["Bi", "3a", 0, 0, 0.2341], ["Bi", "3a", 0, 0, 0.4846], ["Bi", "3a", 0, 0, 0.7337], ["Fe", "3a", 0, 0, 0.1264], ["Fe", "3a", 0, 0, 0.3748], ["Fe", "3a", 0, 0, 0.877], ["Ti", "3a", 0, 0, 0.6197], ["O", "9b", 0.0037, 0.4444, 0.2555], ["O", "9b", 0.1135, 0.7621, 0.8428], ["O", "9b", 0.1238, 0.3475, 0.0918], ["O", "9b", 0.1543, 0.7997, 0.3422]], "relaxed_in": "r²SCAN+U (U = 2.5 eV on Fe and 1.4 eV on Ti)", "starting_structure": "a calculated one from the Materials Project"}, "values": {"conductivity_W_per_m_K": null}, "ground_state": {"method": "r²SCAN+U", "program": "dft", "energy_above_hull_meV_per_atom": 20, "magnetic_order": "antiferromagnetic"}, "notes_on_the_results": {"notes": ["The conductivity isn't settled, since at 600 K the calculated widths of its phonons are on average 10.8% of their frequencies, and we trust this perturbation theory only up to 8%. The fitted force constants give no imaginary phonon.", "The solution itself came to 1.35 W/(m K), as a mean over directions. That and the figures below may be far off, and count as no values. In our tests, crystals that were too anharmonic mostly came out at 0.4 to 0.9 times their measured conductivities, but CuI at 4 times. The force constants were fitted to the forces in 48 randomly displaced supercells, with Born charges found by perturbation theory with PBEsol+U, on the crystal as relaxed in that, with a U of 3.5 eV on Fe.", "The conductivity is the same in every direction, to within 0.1%.", "The heat capacity is 3.08 MJ/(m³ K). In displacements as large as classical thermal motion's, the cubic forces are 22% of the harmonic ones. The strongest bonds set that figure, which says little of a loosely held atom. Over all the modes, most of which carry little heat, the phonons' widths are on average 10.8% of their frequencies. Four-phonon collisions make 36% of the scattering of those that carry the heat.", "Half of the heat is carried by phonons below 39 cm⁻¹, and nine tenths below 216, in a spectrum that reaches 768 and whose widest gap runs from 687 to 726. Half is carried by free paths of over 9.0 nm, in modes that hold 0.25% of the heat capacity. Half is carried by phonons that are faster than 2.5 km/s, and half by those that live longer than 4.4 ps. These medians follow whichever modes still carry the heat, so more scattering can raise them.", "By frequency, in steps of 50 cm⁻¹ from zero, the shares of the heat are 60, 23, 2, 4, 3, 3 and 1%, with 4% above 350. By branch, counted from the lowest at each wavevector, the first 6 carry 20, 27, 18, 7, 4 and 2%, and the other 54 together 24%.", "These are the 8 modes with the largest shares of the heat on this mesh of 441 wavevectors, each with its number of equivalent wavevectors, its frequency, speed and lifetime, and their joint share: branch 3 at q = (0, 0, 1/3), ×2, 21 cm⁻¹, 5.2 km/s, 40 ps, 11.3%; branch 1 at q = (1/7, 0, 0), ×6, 26 cm⁻¹, 2.7 km/s, 7.9 ps, 5.3%; branch 2 at q = (1/7, 0, 0), ×6, 27 cm⁻¹, 2.5 km/s, 7.6 ps, 4.7%; branch 2 at q = (1/7, 0, 1/3), ×6, 32 cm⁻¹, 2.8 km/s, 6.9 ps, 4.6%; branch 2 at q = (0, 1/7, 1/3), ×6, 29 cm⁻¹, 2.6 km/s, 8.2 ps, 4.6%; branch 1 at q = (1/7, 0, 1/3), ×6, 31 cm⁻¹, 2.5 km/s, 7.5 ps, 3.9%; branch 2 at q = (0, 1/7, 2/3), ×6, 37 cm⁻¹, 2.8 km/s, 6.8 ps, 3.2%; branch 2 at q = (1/7, 0, 2/3), ×6, 39 cm⁻¹, 2.6 km/s, 6.8 ps, 2.9%. The modes nearest Γ also stand for the longer waves that the mesh misses, so their shares, and those of the lowest frequencies, depend on the mesh. The four-phonon rates are sampled at random, so the lifetime and share of a mode that is scattered mostly that way can be far off.", "It would be 24% higher without four-phonon scattering, the same with one isotope of each element, and the same by relaxation times, which treat every collision as resisting the flow. Tunnelling between modes gives 62% of it, or 0.84 W/(m K), which is left out of the shares of the heat above. Our own correction for the longest sound waves, which phono3py's mesh samples poorly, gives 3% of the conductivity. In grains of 100 nm, whose walls scatter every phonon, it is 1.27 W/(m K), or 94% as much. That includes 0.84 W/(m K) of tunnelling, which was calculated again with the walls' scattering added to the modes' widths. Of the heat in those grains, tunnelling aside, half is carried below 45 cm⁻¹ and nine tenths below 243, and the lowest three branches carry 58%. With tunnelling, the conductivity within such a grain is 1.30 W/(m K) along a, 1.30 along b and 1.20 along c. Tunnelling isn't calculated again for the mean values without four-phonon scattering and with one isotope of each element, but is held at 0.84 W/(m K).", "By the fitted force constants, the lowest optical mode at Γ is 50 cm⁻¹, moving the atoms mostly perpendicular to c, with 82% of its kinetic energy on Bi (41% on Bi1 and 35% on Bi3); and the lowest mode of the waves that double the cell, at q = (0, 0, 3/2), is 33 cm⁻¹, moving the atoms mostly perpendicular to c, with 70% of its kinetic energy on Bi (27% on Bi3 and 23% on Bi2) and 10% on Fe. Under 40 cm⁻¹ the fit can be off by tens of cm⁻¹, and can hide a weak instability. A mode can be low because its atoms are heavy, so these shares needn't show which atom is held most loosely.", "At 600 K its phonons are strongly damped. Heat then also shifts their frequencies, which is left out, and can change the value by a third or more.", "A separate calculation of its harmonic spectrum, by frozen waves, found no imaginary mode at its own wavevectors."]}, "run_times": {"this_property": ["Drawing of randomly displaced supercells: 6 s on 4 vCPUs (AMD EPYC).", "r²SCAN+U single point, 25 runs (spin-polarised): from 43 s (160 atoms, 4 k-points) to 4.1 min (200 atoms, 3 k-points) on 16 vCPUs, summing to 40 min.", "r²SCAN+U single point, 20 runs (spin-polarised): from 73 s (120 atoms, 3 k-points) to 7.3 min (160 atoms, 3 k-points) on 4 vCPUs, summing to 62 min.", "r²SCAN+U single point, 7 runs (spin-polarised): from 5 s (160 atoms, 4 k-points) to 7 s (200 atoms, 3 k-points) on one H100 GPU, summing to 44 s.", "PBEsol+U single point, 2 runs (40 atoms, spin-polarised): 11 s (16 k-points) and 42 s (98 k-points) on 4 vCPUs (Intel Xeon 6975P-C).", "PBEsol+U relaxation (40 atoms, 16 k-points, spin-polarised, 8 steps): 70 s on 4 vCPUs (Intel Xeon Platinum 8488C).", "PBEsol+U single point with band energies (40 atoms, 98 k-points, bands at 45 k-points, spin-polarised): 2.2 min on 4 vCPUs (Intel Xeon 6975P-C).", "PBEsol+U single point with band energies (40 atoms, 98 k-points, bands at 26 k-points, spin-polarised): 31 s on 16 vCPUs (AMD EPYC).", "PBEsol+U DFPT permittivity and Born charges with their ground state (40 atoms, 49 k-points, further k-points of its own for the field's response, spin-polarised): 89 s on 16 vCPUs (AMD EPYC).", "phono3py and FourPhonon, phonon Boltzmann transport with three-phonon scattering and randomly sampled four-phonon processes, after a fit of force constants to given forces (20 atoms, 441 three-phonon q-points): 13 min on 16 vCPUs (AMD EPYC).", "Together these used 19 vCPU-hours and 44 s of an H100."]}}